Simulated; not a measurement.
{"formula": "Ti4CrAu3", "space_group": "P4/mmm", "property": "Mössbauer parameters", "of": {"nucleus": "197Au"}, "method": {"name": "r²SCAN", "program": "dft", "known_error": "Those of linear gold(I) were 11 to 38% too small, and those of square-planar gold(III) up to 1.9 mm/s off, most of all where the measured one is near zero. These runs use the DFT code's usual PAW data, as the ground state did."}, "notes": ["The hyperfine field rests on the calculated magnetic order, leaves out its orbital and dipolar parts, which can be as large, and isn't given as a value. It has hardly been tested at this nucleus, and may be several times off.", "Spin–orbit coupling is left out, which can move the gradients at and beside Au. In our tests it moved some heavy elements' by next to nothing, and Bi's in Bi₂Se₃ by over half.", "The gradients are those of the magnetic state, whose order, uneven filling of the orbitals or slight distortion can give a site a gradient or an asymmetry that the structure's symmetry forbids.", "The line was fitted to shifts from −1.47 to +2.45 mm/s, so one outside that range may be further off.", "The remaining notes are on the crystal's structure and ground state.", "r²SCAN puts the magnetic metals Cr, Fe and Co too low in energy beside many of their compounds, so one that has been made can seem unstable, most of all where that element is among its competing phases.", "r²SCAN can give a metal moments that are too large, or that the real one lacks, and can choose the wrong order."], "caution": "The crystal's structure or ground state is in some doubt; see the notes after the results.", "structure": {"cell": {"a": 3.025, "c": 14.266}, "sites": [["Ti", "2g", 0, 0, 0.1054], ["Ti", "2g", 0, 0, 0.3678], ["Cr", "1c", 0.5, 0.5, 0], ["Au", "1d", 0.5, 0.5, 0.5], ["Au", "2h", 0.5, 0.5, 0.2312]], "relaxed_in": "r²SCAN", "starting_structure": "a calculated one from the Alexandria database"}, "values": {"sites": {"Au1": {"isomer_shift_mm_per_s": null, "quadrupole_splitting_mm_per_s": -2.35, "Vzz_1e21_V_per_m2": -22.2, "asymmetry": 0, "Vzz_axis": "along c", "contact_hyperfine_field_T": null}, "Au2": {"isomer_shift_mm_per_s": null, "quadrupole_splitting_mm_per_s": -1.69, "Vzz_1e21_V_per_m2": -15.9, "asymmetry": 0, "Vzz_axis": "along c", "contact_hyperfine_field_T": null}}}, "ground_state": {"method": "r²SCAN", "program": "dft", "energy_above_hull_meV_per_atom": 67, "magnetic_order": "antiferromagnetic", "kind_of_order_is_decided_in_this_method": false}, "notes_on_the_results": {"notes": ["The parameters are for atoms at rest. Velocities are for the γ ray of 77.3 keV. The splitting has the sign of eQVzz, for the ground level's tabulated quadrupole moment Q of +547 mb (Stone, IAEA, INDC(NDS)-0833, 2021). A site's number counts its element's sites in the structure's order.", "At Au1 the isomer shift comes out as +4.78 mm/s.", "At Au1 the calculation gives a contact hyperfine field of zero.", "At Au2 the isomer shift comes out as +4.93 mm/s.", "At Au2 the calculation gives a contact hyperfine field of size 42.3 T.", "By Löwdin's projections in the DFT code, Au1's d orbitals hold 9.57 electrons, and dxy + dx²−y² − (dxz + dyz)/2 − dz² is +0.04, with z along the axis of Vzz; Au2's d orbitals hold 9.58 electrons, and dxy + dx²−y² − (dxz + dyz)/2 − dz² is +0.03, with z along the axis of Vzz. These counts move charge from anions to cations, so they compare only between sites with like neighbours, and to about 0.03 electron. A positive imbalance makes Vzz more positive, but uneven p orbitals, which aren't counted, often outweigh it.", "The isomer shift is against a source in Pt, from the density at the nucleus by a straight line that is fitted to the measured shifts of 12 sites. It misses those by nearly a fifth of their range, so the shift isn't given as a value.", "The remaining notes are on the crystal's structure and ground state.", "The magnetic order is undecided, since the lowest states are too close to rank with confidence."]}, "run_times": {"this_property": ["r²SCAN single point with electric field gradients (16 atoms, 900 k-points, spin-polarised): 5.4 min on 16 vCPUs (Intel Xeon).", "r²SCAN single point with electric field gradients on a coarser k-mesh as a check (16 atoms, 338 k-points, spin-polarised): 7.8 min on 4 vCPUs (Intel Xeon).", "r²SCAN single point (16 atoms, 338 k-points, spin-polarised): 47 s on 16 vCPUs (AMD EPYC).", "Together these used 2.2 vCPU-hours."]}}